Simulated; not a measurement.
{"formula": "La3BiMn8O20", "space_group": "Pm", "property": "electric field gradients and quadrupole couplings", "method": {"name": "r²SCAN+U (U = 1.7 eV on Mn)", "program": "dft", "known_error": "In our tests on 74 crystals, none a known magnet or with a U, 83 quadrupole couplings lay typically 10% from the measured ones, but small ones can be far off, and in four salts with nearly degenerate d orbitals Fe's Mössbauer splittings were mostly 1.6 to 3 times too large."}, "notes": ["The gradients are for atoms at rest. Vzz is the tensor's principal value of largest size. A coupling is the size of eQVzz/h, for the isotope's tabulated quadrupole moment Q (Stone, IAEA, INDC(NDS)-0833, 2021, and for Bi arXiv:2503.19488). A site's number counts its element's sites in the structure's order. The gradients are calculated with harder PAW data than usual, which can change the gradients at elements other than Bi by about a tenth.", "Spin–orbit coupling is left out, which can move the gradients at and beside Bi. In our tests it moved some heavy elements' by next to nothing, and Bi's in Bi₂Se₃ by over half.", "The gradients are those of the magnetic state, whose order, uneven filling of the orbitals or slight distortion can give a site a gradient or an asymmetry that the structure's symmetry forbids. Where it makes a site's atoms differ, the largest is given. An NQR line leaves out the hyperfine field of that order, which would split it.", "The remaining notes are on the crystal's structure and ground state.", "In our tests on oxides, the gap in r²SCAN with a U missed measured ones by 0.5 eV on average, and was about as often too wide as too narrow.", "r²SCAN+U can choose the wrong magnetic order, or give one to a crystal that really has none."], "caution": "Some of these results are doubtful; see the notes after them.", "values": {"sites": {"La1": {"Vzz_1e21_V_per_m2": 12.5, "asymmetry": 0.51, "isotope": "139La", "quadrupole_coupling_size_MHz": 62.3, "highest_NQR_line_MHz": 13.0}, "La2": {"Vzz_1e21_V_per_m2": 13.2, "asymmetry": 0.33, "isotope": "139La", "quadrupole_coupling_size_MHz": 65.5, "highest_NQR_line_MHz": 13.9}, "La3": {"Vzz_1e21_V_per_m2": 11.3, "asymmetry": 0.41, "isotope": "139La", "quadrupole_coupling_size_MHz": 56.3, "highest_NQR_line_MHz": 11.9}, "Bi": {"Vzz_1e21_V_per_m2": 9.78, "asymmetry": 0.54, "Vzz_axis": "along b", "isotope": "209Bi", "quadrupole_coupling_size_MHz": 99.8, "highest_NQR_line_MHz": 16.2}, "Mn1": {"Vzz_1e21_V_per_m2": 0.72, "asymmetry": 0.46, "isotope": "55Mn", "quadrupole_coupling_size_MHz": 5.71, "highest_NQR_line_MHz": 1.65}, "Mn2": {"Vzz_1e21_V_per_m2": -0.88, "asymmetry": 0.99, "isotope": "55Mn", "quadrupole_coupling_size_MHz": 6.99, "highest_NQR_line_MHz": 1.85}, "Mn3": {"Vzz_1e21_V_per_m2": -0.68, "asymmetry": 0.04, "isotope": "55Mn", "quadrupole_coupling_size_MHz": 5.46, "highest_NQR_line_MHz": 1.64}, "Mn4": {"Vzz_1e21_V_per_m2": 2.1, "asymmetry": 0.52, "isotope": "55Mn", "quadrupole_coupling_size_MHz": 16.8, "highest_NQR_line_MHz": 4.8}, "Mn5": {"Vzz_1e21_V_per_m2": -0.98, "asymmetry": 0.98, "isotope": "55Mn", "quadrupole_coupling_size_MHz": 7.86, "highest_NQR_line_MHz": 2.08}, "Mn6": {"Vzz_1e21_V_per_m2": 1.49, "asymmetry": 0.17, "isotope": "55Mn", "quadrupole_coupling_size_MHz": 11.9, "highest_NQR_line_MHz": 3.55}, "O1": {"Vzz_1e21_V_per_m2": -5.95, "asymmetry": 0.79, "isotope": "17O", "quadrupole_coupling_size_MHz": 3.69, "highest_NQR_line_MHz": 1.01}, "O2": {"Vzz_1e21_V_per_m2": -5.72, "asymmetry": 0.84, "isotope": "17O", "quadrupole_coupling_size_MHz": 3.54, "highest_NQR_line_MHz": 0.962}, "O3": {"Vzz_1e21_V_per_m2": -4.28, "asymmetry": 0.87, "isotope": "17O", "quadrupole_coupling_size_MHz": 2.65, "highest_NQR_line_MHz": 0.716}, "O4": {"Vzz_1e21_V_per_m2": -4.71, "asymmetry": 0.71, "isotope": "17O", "quadrupole_coupling_size_MHz": 2.91, "highest_NQR_line_MHz": 0.809}, "O5": {"Vzz_1e21_V_per_m2": -10.1, "asymmetry": 0.04, "isotope": "17O", "quadrupole_coupling_size_MHz": 6.24, "highest_NQR_line_MHz": 1.87}, "O6": {"Vzz_1e21_V_per_m2": -10.5, "asymmetry": 0.04, "isotope": "17O", "quadrupole_coupling_size_MHz": 6.5, "highest_NQR_line_MHz": 1.95}, "O7": {"Vzz_1e21_V_per_m2": -11.0, "asymmetry": 0.05, "isotope": "17O", "quadrupole_coupling_size_MHz": 6.79, "highest_NQR_line_MHz": 2.04}, "O8": {"Vzz_1e21_V_per_m2": -9.87, "asymmetry": 0.04, "isotope": "17O", "quadrupole_coupling_size_MHz": 6.11, "highest_NQR_line_MHz": 1.83}, "O9": {"Vzz_1e21_V_per_m2": 6.84, "asymmetry": 0.49, "isotope": "17O", "quadrupole_coupling_size_MHz": 4.24, "highest_NQR_line_MHz": 1.22}, "O10": {"Vzz_1e21_V_per_m2": -3.82, "asymmetry": 0.5, "isotope": "17O", "quadrupole_coupling_size_MHz": 2.36, "highest_NQR_line_MHz": 0.679}, "O11": {"Vzz_1e21_V_per_m2": -6.37, "asymmetry": 0.58, "isotope": "17O", "quadrupole_coupling_size_MHz": 3.94, "highest_NQR_line_MHz": 1.12}, "O12": {"Vzz_1e21_V_per_m2": 6.68, "asymmetry": 0.47, "isotope": "17O", "quadrupole_coupling_size_MHz": 4.13, "highest_NQR_line_MHz": 1.19}, "O13": {"Vzz_1e21_V_per_m2": -3.72, "asymmetry": 0.42, "isotope": "17O", "quadrupole_coupling_size_MHz": 2.3, "highest_NQR_line_MHz": 0.669}, "O14": {"Vzz_1e21_V_per_m2": 6.41, "asymmetry": 0.29, "isotope": "17O", "quadrupole_coupling_size_MHz": 3.97, "highest_NQR_line_MHz": 1.17}}}, "structure": {"cell": {"a": 7.649, "b": 5.751, "c": 8.681, "beta": 90.16}, "sites": [["La", "1a", 0, 0, 0], ["La", "1a", 0.2107, 0, 0.4955], ["La", "1a", 0.5034, 0, 0.841], ["Bi", "1a", 0.7033, 0, 0.3417], ["Mn", "1b", 0.2688, 0.5, 0.8174], ["Mn", "1b", 0.452, 0.5, 0.5209], ["Mn", "1b", 0.7678, 0.5, 0.0206], ["Mn", "1b", 0.943, 0.5, 0.3202], ["Mn", "2c", 0.3607, 0.2591, 0.1686], ["Mn", "2c", 0.8583, 0.2593, 0.6686], ["O", "1a", 0.0103, 0, 0.7206], ["O", "1a", 0.2086, 0, 0.2198], ["O", "1a", 0.5153, 0, 0.1195], ["O", "1a", 0.7051, 0, 0.6151], ["O", "1b", 0.0077, 0.5, 0.7325], ["O", "1b", 0.2111, 0.5, 0.234], ["O", "1b", 0.5101, 0.5, 0.1055], ["O", "1b", 0.7088, 0.5, 0.6073], ["O", "2c", 0.263, 0.2524, 0.9643], ["O", "2c", 0.3581, 0.2821, 0.6676], ["O", "2c", 0.4632, 0.2506, 0.3734], ["O", "2c", 0.7618, 0.2518, 0.8741], ["O", "2c", 0.8554, 0.282, 0.1708], ["O", "2c", 0.955, 0.2537, 0.4657]], "relaxed_in": "r²SCAN+U (U = 1.7 eV on Mn)", "starting_structure": "a calculated one from the Materials Project"}, "ground_state": {"method": "r²SCAN+U", "program": "dft", "energy_above_hull_meV_per_atom": 0, "magnetic_order": "antiferromagnetic"}, "notes_on_the_results": {"notes": ["By Löwdin's projections, Bi's p orbital along the axis of Vzz holds 0.51 electrons, and the two across it 0.51 each on average. These counts move charge from anions to cations, so they compare only between sites with like neighbours, and to about 0.03 electron. In our tests an imbalance of under 0.2 electron followed the gradient poorly.", "Where the asymmetry is near 1, Vzz's sign and axis say little.", "The remaining notes are on the crystal's structure and ground state.", "The electrons with a U may settle in several states, and this is the lowest that a search found in this cell."]}, "run_times": {"this_property": ["r²SCAN+U single point with electric field gradients (64 atoms, 60 k-points, spin-polarised, 800 eV cutoff): 6.1 min on 32 vCPUs (AMD EPYC).", "r²SCAN+U single point (64 atoms, 60 k-points, spin-polarised): 9.7 min on 16 vCPUs (AMD EPYC).", "Together these used 5.8 vCPU-hours."]}}